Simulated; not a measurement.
{"property": "capture of carriers at a defect's level", "host": "monoclinic HfO₂", "formula": "HfO2", "space_group": "P2_1/c", "defect": "an interstitial H next to an interstitial O", "symbol": "H_i–O_i", "level": "(-2/-3)", "method": "Every value is calculated by DFT, and not measured, in our plane-wave PAW DFT code. Each is under its method's name: the screened hybrid HSE06; DD-r²SCAN, which is r²SCAN with a share of 1/ε∞ = 0.22 of unscreened exact exchange; the middle-range hybrid HISS; or plain r²SCAN, whose gap is too narrow. The cell has 144 sites, on r²SCAN's lattice, with one mean-value k-point and smooth cutoffs centred on 510 eV (HSE06 and HISS) and 540 eV (DD-r²SCAN and r²SCAN). Each charge's start came from a search of many sites, shapes and spins in r²SCAN and HSE06, on an earlier build. HSE06 relaxed those starts. To find two states that a downhill path joins, one charge's structure is then given the other charge and relaxed. Each method relaxed both states at those spins, and followed each along the line through the minima, with closed shells kept unpolarised. Lower electronic states were searched for at both minima's structures, and not at the other points. The points take a looser SCF tolerance than the default, which moved a test's energy by under 0.2 meV. Where the carrier leaves its orbital on the defect, the difference of the two curves is extended as a straight line. Levels have Kumagai and Oba's correction (Phys. Rev. B 89, 195205), and count from that method's own band edges. The ions beyond the cell are added, as a second vibration that a point charge displaces, to the relaxation energies, Huang–Rhys factors, light, barriers and cross-sections. Cross-sections follow Alkauskas, Yan and Van de Walle (Phys. Rev. B 90, 075202), on each method's anharmonic curves. All take HSE06's electron–phonon coupling with the bands within 26 meV of the edge, uncorrected for the cell's charge, and a point charge's Sommerfeld factor at HSE06's harmonic mean mass. That analysis is by our own code. There is no spin–orbit coupling, dispersion term, vibrational entropy or narrowing of the gap by vibrations.", "lab_check": {"result": "This kind missed most of the marks that were set before it was compared with measurements. Only its levels passed. The figures are HSE06's, mostly for Si, Ge and GaN, and no gate oxide or silicon nitride was checked.", "levels": "Passed in HSE06 and DD-r²SCAN, and missed in the other two. 55 of 57 were found, and missed by 0.13 eV on average (10% of the gap), and by up to 0.67. DD-r²SCAN's missed by 0.13, HISS's by 0.18 and r²SCAN's by 0.28. Differences within a host missed by 0.14 eV, which is 90% of their mean size, though those over 0.2 eV had the right sign in 93% of pairs. The only three in oxides (Ga₂O₃ and ZnO) were all about 0.4 eV too shallow (34 to 71% of their depth). HSE06's gaps of GaN and AlN are 8% too narrow, and the other hybrids' 5 to 16% too wide. Oxides' gaps may be further off.", "relaxation_energies": "Missed. 20 were too large by 0.17 eV on average (53% of the measured mean), as an offset and not a factor, and the other hybrids' were larger still. In GaN about 0.07 eV of that comes from how the measured ones are defined. Changes within a host were good to 28%, and those over 0.1 eV had the right sign in 96% of pairs. Ten phonon energies were 37% too low, largely as they leave out the ions beyond the cell.", "light": "Missed. All 16 energies were too low, by 0.45 eV on average (17%; DD-r²SCAN's missed by 12% and HISS's by 11%) and by up to 1.3 in ZnO, though changes over 0.2 eV within a host all had the right sign. Ten widths in GaN were within 11% on average, but their order was unreliable.", "cross_sections": "Missed badly. 30 of 44 got a value. The 16 that release under three times their relaxation energy were off by a median factor of 10, and by up to 10⁵. The other 14 were off by a median factor of about 6,000, and by up to 10¹⁰ or more, nearly all too low, as were all 7 at attractive centres.", "barriers": "Missed. The cross-sections' own had a value for only 11, which missed by 0.02 eV on average, or as much as their size. Of the 16 classical barriers on the curves, 8 were under 0.1 eV, and the rest were 0.12 to 2.3 eV. So a high barrier or a small cross-section here doesn't show that the real capture is slow."}, "known_error": "A random sample, of 69 levels of 25 defects, was repeated in HSE06 in a cell about twice as large, at one k-point. In gaps over 2 eV the levels moved by 0.3% of the gap on average, the relaxation energies by 1.5% of their mean and the barriers by 5% of theirs. In narrower gaps those were 1.3%, 7% and 27%, the last mostly in a few cases. Cross-sections typically moved under twofold, but at worst by over 10⁵ (in Ge). By the later, fuller set of those repeats, about one in nine distances between the minima, and one in seven Huang–Rhys factors, moved by 10% or more. Searching 26 crossings in all coordinates changed their barriers by about 20% of their mean, and lowered 5 by over 0.1 eV. In a small cell, VASP's HSE06 repeated 172 sums of the two relaxation energies to 0.3% of their mean in the wider gaps, and to 0.5% in the narrower. In one more it ended in another electronic state, and was 55% higher. A barrier that rests on an extended curve is rough. Searching 61 defects again, with three times the random moves, found a lower state at 7 of their 183 stable charges (4%).", "definitions": "Q is the mass-weighted distance along the straight line from the higher charge's minimum (x = 0) to the lower's (x = 1). A charge's relaxation energy is its energy at the other's structure above its own minimum. Its phonon energy is from the cell's curvature along Q about that minimum, and its Huang–Rhys factor counts the phonons in its relaxation. A barrier on the curves is the least classical energy at which the two states meet, with the carrier at its band's edge. Tunnelling or a crossing off the line can make a real activation energy far lower, and a repulsive centre's field adds to it. Marcus's is (released − λ)²/4λ, for the mean relaxation energy λ, where the two are within twofold. A capture is inverted if it releases more than the final charge's relaxation energy. Light's energies are vertical ones, between the level and that band's edge. They're given where they lie in the gap and both charges keep the carrier on the defect, and don't show that it glows. A width is at half height, for a Gaussian. It takes one vibration along the line for all those in the cell, and so is narrower than they would give wherever soft and stiff ones both take part. A cross-section is for direct capture by many phonons alone, into one final structure, and is the coefficient over √(3kT/m), with the density-of-states mass. It leaves out capture through excited or hydrogen-like states, other vibrations, Auger capture and light, so a real one can be far larger. The carrier is taken to be in its band, though many oxides trap holes by themselves. A host's atom between the sites, with an empty site beside it, has sometimes just swung aside by about 1 Å, with its bonds whole. A small v is a vacancy.", "notes_with_values_in_HSE06_unless_they_name_another_method": ["In this host HSE06 traps a hole with no defect, about 0.11 eV from its band's edge. So a defect binds one only by as much as its level is deeper than that.", "Some of these results are doubtful; see the notes after them."], "band_gap_eV": {"HSE06": 5.72, "DD-r²SCAN": 6.58, "HISS": 6.58, "r²SCAN": 4.59}, "level_above_valence_band_eV": {"HSE06": 2.83, "DD-r²SCAN": 3.32, "HISS": 3.41, "r²SCAN": 2.11}, "distance_between_the_minima_u½Å": {"HSE06": 3.06, "DD-r²SCAN": 3.05, "HISS": 3.04, "r²SCAN": 3.04}, "longest_move_of_an_atom_Å": {"HSE06": 0.42, "DD-r²SCAN": 0.4, "HISS": 0.39, "r²SCAN": 0.4}, "part_of_each_relaxation_energy_from_ions_beyond_the_cell_eV": 0.28, "states": [{"charge": -2, "net_spin_μB": 1, "structure_in_HSE06": "One O lies between the sites, with 3 Hf at 2.04 to 2.16 Å and 5 O at 2.33 to 2.59 Å. One H lies between the sites, with 1 O at 1.61 Å. Those two atoms are 4.47 Å apart. Of the host's other atoms, these have drawn together: Hf–O from 3.73 to 2.79 Å.", "relaxation_energy_eV": {"HSE06": 1.54, "DD-r²SCAN": 1.64, "HISS": 1.72, "r²SCAN": 1.36}, "phonon_energy_meV": {"HSE06": 35, "DD-r²SCAN": 37, "HISS": 38, "r²SCAN": 34}, "Huang_Rhys_factor": {"HSE06": 39.0, "DD-r²SCAN": 40.0, "HISS": 41.0, "r²SCAN": 35.0}}, {"charge": -3, "net_spin_μB": 0, "structure_in_HSE06": "One O lies between the sites, with 3 Hf at 2.06 to 2.15 Å and 5 O at 2.33 to 2.59 Å. One H lies between the sites, with 3 Hf at 1.93 to 2.24 Å and 3 O at 2.11 to 2.15 Å. Those two atoms are 4.86 Å apart. Of the host's other atoms, these have drawn together: Hf–O from 3.73 to 2.82 Å.", "relaxation_energy_eV": {"HSE06": 2.06, "DD-r²SCAN": 2.11, "HISS": 2.18, "r²SCAN": 1.89}, "phonon_energy_meV": {"HSE06": 40, "DD-r²SCAN": 41, "HISS": 42, "r²SCAN": 39}, "Huang_Rhys_factor": {"HSE06": 48.0, "DD-r²SCAN": 48.0, "HISS": 49.0, "r²SCAN": 45.0}}], "electron_capture": {"reaction": "H_i–O_i(-2) + e⁻ → H_i–O_i(-3)", "centre": "repulsive", "energy_released_eV": {"HSE06": 2.89, "DD-r²SCAN": 3.26, "HISS": 3.17, "r²SCAN": 2.48}, "barrier_rests_on_an_extended_curve_in": "r²SCAN", "barrier_on_the_curves_eV": {"HSE06": 0.08, "r²SCAN": 0.04}, "Marcus's_barrier_eV": {"HSE06": 0.17, "DD-r²SCAN": 0.26, "HISS": 0.19, "r²SCAN": 0.11}, "emitted_light_eV": {"HSE06": 0.83, "DD-r²SCAN": 1.16, "HISS": 0.99, "r²SCAN": 0.59}, "its_width_at_0_K_eV": {"DD-r²SCAN": 0.74, "HISS": 0.76}, "absorbed_light_that_frees_the_carrier_eV": {"HSE06": 4.43, "DD-r²SCAN": 4.9, "HISS": 4.89, "r²SCAN": 3.84}, "direct_multiphonon_cross_section_at_300_K_cm²": {"HSE06": 1.7e-19, "DD-r²SCAN": 2.2e-20, "HISS": 7.9e-20, "r²SCAN": 4.5e-19}, "its_range_among_the_hybrids_in_decades": 0.9, "in_HSE06": {"coupling_eV_per_u½Å": 0.021, "coupling_taken_at": "H_i–O_i(-3)", "Sommerfeld_factor_at_300_K": 0.00016, "coefficient_at_300_K_cm³_per_s": 1.6e-12, "cross_section_cm²": {"150 K": 6.2e-21, "450 K": 8.9e-19}, "its_activation_energy_near_300_K_eV": 0.11}}, "hole_capture": {"reaction": "H_i–O_i(-3) + h⁺ → H_i–O_i(-2)", "centre": "attractive", "energy_released_eV": {"HSE06": 2.83, "DD-r²SCAN": 3.32, "HISS": 3.41, "r²SCAN": 2.11}, "barrier_rests_on_an_extended_curve_in": "HSE06, DD-r²SCAN and HISS", "Marcus's_barrier_eV": {"HSE06": 0.15, "DD-r²SCAN": 0.28, "HISS": 0.27, "r²SCAN": 0.04}, "emitted_light_eV": {"HSE06": 1.29, "DD-r²SCAN": 1.68, "HISS": 1.68, "r²SCAN": 0.74}, "its_width_at_0_K_eV": {"HSE06": 0.54, "DD-r²SCAN": 0.57, "HISS": 0.59, "r²SCAN": 0.48}, "absorbed_light_that_frees_the_carrier_eV": {"HSE06": 4.89, "DD-r²SCAN": 5.42, "HISS": 5.59, "r²SCAN": 4.0}, "doubts_on_the_cross_section": "An attractive centre often captures much faster through its hydrogen-like states.", "direct_multiphonon_cross_section_at_300_K_cm²": {"HSE06": 3.7e-18, "DD-r²SCAN": 2e-20, "HISS": 5.6e-20, "r²SCAN": 9.2e-16}, "its_range_among_the_hybrids_in_decades": 2.3, "in_HSE06": {"coupling_eV_per_u½Å": 0.008, "coupling_taken_at": "H_i–O_i(-2)", "Sommerfeld_factor_at_300_K": 45.0, "coefficient_at_300_K_cm³_per_s": 2.5e-11, "cross_section_cm²": {"150 K": 2.1e-18, "450 K": 1.1e-17}, "its_activation_energy_near_300_K_eV": 0.05}}, "agreement_between_methods": {"the_level_lies": {"in the gap's lower half": "HSE06 and r²SCAN", "in the gap's upper half": "DD-r²SCAN and HISS"}, "the_lower_barrier_on_the_curves_is": {"the electron's": "HSE06, DD-r²SCAN, HISS and r²SCAN"}, "the_electron's_capture_is": {"inverted": "HSE06, DD-r²SCAN, HISS and r²SCAN"}, "the_hole's_capture_is": {"inverted": "HSE06, DD-r²SCAN, HISS and r²SCAN"}, "range_of_λ_among_the_hybrids_as_percent_of_its_mean": 8}, "atoms_in_HSE06": {"orbital_that_takes_the_carrier": "By Löwdin's projections at x = 0.5 and one k-point, which can make like atoms differ, it has 34% on H1 (mostly s), 18% on O2 (mostly p), 10% on Hf2 (mostly d), 7% on O6 (mostly p) and 6% on Hf5 (mostly d), and 1% on the half of the atoms that is furthest from the defect.", "bonds_and_near_distances_that_change_most_Å_from_-2_to_-3": ["H1–O2 1.61 → 2.15", "Hf6–H1 2.636 → 2.244", "Hf5–H1 2.436 → 2.141", "Hf2–H1 2.099 → 1.932", "Hf2–O11 2.259 → 2.398", "Hf7–O6 2.196 → 2.094", "Hf2–O10 2.152 → 2.238"], "columns": "atom | place at x = 0, in Å from the defect's middle | move to x = 1, in Å | moments at x = 0 and 1, in μB | Bader charges likewise", "nearest_atoms": ["H1 | 1.19 0.29 -1.86 | 0.32 0.06 -0.26 | 0.31 0.00 | -0.07 -0.52", "O1 | -1.19 -0.29 1.86 | -0.01 0.02 -0.01 | 0.00 0.00 | -1.33 -1.34", "O2 | 0.05 0.96 -0.95 | -0.12 0.08 0.10 | 0.24 0.00 | -1.27 -1.35", "Hf1 | 0.59 0.10 0.94 | 0.00 0.03 -0.02 | 0.01 0.00 | 2.75 2.75", "Hf2 | 1.40 2.38 -1.79 | -0.04 -0.13 -0.01 | 0.09 0.00 | 2.73 2.68", "Hf3 | -1.84 -2.23 1.32 | 0.01 0.01 0.00 | 0.00 0.00 | 2.74 2.74", "Hf4 | -2.25 -0.18 3.74 | 0.00 0.01 0.00 | 0.00 0.00 | 2.76 2.76", "O3 | 2.48 -1.21 -3.03 | 0.04 -0.08 -0.04 | 0.04 0.00 | -1.41 -1.40", "O4 | -0.48 -1.44 -0.03 | 0.01 0.01 0.01 | 0.00 0.00 | -1.35 -1.34", "O5 | -0.24 -1.48 -2.39 | 0.00 -0.01 0.01 | 0.01 0.00 | -1.34 -1.34", "O6 | 3.03 1.36 -2.84 | 0.14 0.06 -0.03 | 0.06 0.00 | -1.41 -1.40", "O7 | 2.08 -1.29 -0.38 | -0.01 -0.02 -0.01 | 0.02 0.00 | -1.40 -1.39", "O8 | -1.37 -2.03 3.48 | 0.01 0.01 -0.01 | 0.00 0.00 | -1.35 -1.35", "O9 | 2.51 1.40 -0.19 | -0.03 -0.04 0.04 | 0.02 0.00 | -1.41 -1.41", "Hf5 | 3.54 -0.13 -1.36 | -0.06 0.02 -0.04 | 0.06 0.00 | 2.75 2.73", "Hf6 | 1.82 0.27 -4.42 | 0.00 0.00 0.08 | 0.03 0.00 | 2.76 2.74", "O10 | 2.01 3.90 -0.40 | 0.01 -0.04 0.00 | 0.00 0.00 | -1.41 -1.41", "O11 | 2.46 3.96 -3.00 | 0.02 0.02 -0.01 | 0.00 0.00 | -1.41 -1.41", "Hf7 | 4.06 2.89 -4.04 | 0.01 0.01 -0.01 | 0.01 0.00 | 2.77 2.76"]}, "curves_in_HSE06": {"columns": "x | Q in u½Å | the cell's energy in eV above its own minimum, of H_i–O_i(-2) | of H_i–O_i(-3). Brackets mark a point that the curve leaves out, as one charge's electrons are changing their state there or before it, and a dash one that wasn't obtained.", "points": ["-1.14 | -3.50 | 0.640 | (3.970)", "-0.66 | -2.01 | 0.552 | (4.020)", "-0.32 | -0.97 | 0.143 | 2.945", "0.00 | 0.00 | 0.000 | 1.775", "0.25 | 0.76 | 0.087 | 1.009", "0.50 | 1.53 | 0.339 | 0.448", "0.75 | 2.29 | 0.735 | 0.111", "1.00 | 3.06 | 1.254 | 0.000", "1.28 | 3.91 | 1.948 | 0.137", "1.59 | 4.85 | (2.524) | 0.596", "1.90 | 5.81 | – | 1.398", "2.23 | 6.82 | – | 2.601"]}, "host_crystal": {"primitive_cell_Å": ["5.1136 0.0000 -0.0068", "0.0000 5.1816 0.0000", "-0.8647 0.0000 5.2237"], "supercell_matrix": [[-1, 2, -1], [1, 2, 1], [2, -1, -1]], "nearest_image_Å": 12.4, "means_over_directions_in_r²SCAN": {"optical_permittivity": 4.55, "static_permittivity": 17.6, "mean_longitudinal_optical_phonon_meV": 83}, "masses_of_one_band_and_valley_in_HSE06": {"electron": {"density_of_states": 1.6, "harmonic_mean": 1.3}, "hole": {"density_of_states": 3.1, "harmonic_mean": 2.7}}}, "notes_on_the_results": {"notes_with_values_in_HSE06_unless_they_name_another_method": ["This H_i–O_i(-2) lies 0.64 eV above the lowest that was found at that charge, and so is metastable. The level between the two charges' lowest states is at 3.46 eV from the valence band's edge.", "H_i–O_i(-2) is never the lowest charge (a negative U), by at least 1.21 eV: -1 and -3 are equal at 4.68 eV from the valence band's edge.", "In the search for starts this pair at -3 lay above its separated parts at every Fermi level, so there it isn't bound, and would last only while they can't move."]}, "run_times": ["HSE06 relaxation and search for lower electronic states in our DFT code, 3 runs (146 atoms): 31 to 45 s each on one H100.", "HSE06 relaxation and search for lower electronic states in our DFT code (146 atoms): 1,325 s on 32 vCPUs (AMD EPYC 9755).", "HSE06 in our DFT code: both charges' relaxations, the points of both curves, and the searches for lower electronic states (146 atoms): 208 s on one H100.", "HSE06 relaxation of the perfect supercell, and band edges in the primitive cell, in our DFT code (144 atoms): 19 s on one H200.", "HSE06 electron–phonon couplings with the band edges in our DFT code (146 atoms): 185 s on one H100.", "DD-r²SCAN in our DFT code: both charges' relaxations, the points of both curves, and the searches for lower electronic states (146 atoms): 303 s on one H100.", "DD-r²SCAN relaxation of the perfect supercell, and band edges in the primitive cell, in our DFT code (144 atoms): 17 s on one H200.", "HISS in our DFT code: both charges' relaxations, the points of both curves, and the searches for lower electronic states (146 atoms): 282 s on one H100.", "HISS relaxation of the perfect supercell, and band edges in the primitive cell, in our DFT code (144 atoms): 49 s on one H200.", "r²SCAN in our DFT code: both charges' relaxations, the points of both curves, and the searches for lower electronic states (146 atoms): 2,059 s on 32 vCPUs (AMD EPYC 9755).", "r²SCAN relaxation of the perfect supercell, and band edges in the primitive cell, in our DFT code (144 atoms): 20 s on 32 vCPUs (AMD EPYC)."]}